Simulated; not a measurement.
{"series": "Core levels of the products of the adsorption of H2S on monoclinic ZrO₂(-111)", "what_changes": "how the surface is ended", "about": "These values are gathered from the members' own records, and the series may have further members that aren't given here. A pair of members is compared in the methods that have both. The methods disagree on it if two put it in opposite orders, each by more than any stated margin, and it's otherwise too close to tell if one is within that margin. Signs are counted likewise. A percentage is null where the mean size is within the margin. Agreement between methods doesn't show that they're right.", "quantities": [{"quantity": "S 2p3/2 binding energy from the clean face's vacuum level, in eV", "methods_and_checks": ["Plane-wave PAW DFT in VASP 6.6.1, as the difference of total energies with and without a core hole, corrected on a surface for the hole's periodic images. Each functional takes the same structure, which r²SCAN+rVV10 in our DFT code relaxed, mostly from a learned potential's proposal. Each element's binding energies are tied to one measured line, so the functionals' agreement on their size shows little, and it's their changes between members that test them. The runs have a frozen core, and on our test molecules r²SCAN's 2p shifts of Al, Si, P and S were on average 6 to 7% larger than all-electron PySCF's, by up to 0.6 eV, and some metals' were off by as large a share or more. A small shift whose initial- and final-state parts nearly cancel can be off by a larger one. A member with unlike atoms of an element gives the sort that its note names. Unless the quantity names an element, that atom can be of another element from one member to the next, as the one that binds comes first. Outside metals each face has its own zero, its vacuum level, so a change of binding energy between faces includes that of their potentials, and spectra wouldn't show it as it stands. Members can differ in their site and coverage, and their own records have the known errors."], "members": [{"member": "bare monoclinic ZrO₂(-111)", "note": "2p3/2 of S in SH, bonded to H, and to Zr of the surface; its sort is unchecked against measurements", "r²SCAN": 166.61, "HSE06": 166.64, "PBEsol": 166.71}, {"member": "hydroxylated monoclinic ZrO₂(-111), with 4.5 bridging OH per nm²", "note": "2p3/2 of S in SH, bonded to H, and to 2 Zr of the surface; its sort is unchecked against measurements", "r²SCAN": 166.47, "HSE06": 166.51, "PBEsol": 166.56}], "agreement": {"margin": 0.1, "all methods": {"on_each_member's_sign": {"agree": 2, "disagree": 0}, "on_each_pair's_order": {"agree": 1, "disagree": 0}}, "HSE06 against r²SCAN": {"on_each_member's_sign": {"agree": 2, "disagree": 0}, "on_each_pair's_order": {"agree": 1, "disagree": 0}, "mean_difference": 0.035, "mean_absolute_difference_as_percent_of_the_mean_size": 0.0, "mean_absolute_difference_in_changes_between_members_as_percent_of_their_mean_size": 7.1}, "PBEsol against r²SCAN": {"on_each_member's_sign": {"agree": 2, "disagree": 0}, "on_each_pair's_order": {"agree": 1, "disagree": 0}, "mean_difference": 0.095, "mean_absolute_difference_as_percent_of_the_mean_size": 0.1, "mean_absolute_difference_in_changes_between_members_as_percent_of_their_mean_size": 7.1}}}, {"quantity": "shift from free H2S's S bonded to 2 H, in eV", "methods_and_checks": ["Plane-wave PAW DFT in VASP 6.6.1, as the difference of total energies with and without a core hole, corrected on a surface for the hole's periodic images. Each functional takes the same structure, which r²SCAN+rVV10 in our DFT code relaxed, mostly from a learned potential's proposal. Each element's binding energies are tied to one measured line, so the functionals' agreement on their size shows little, and it's their changes between members that test them. The runs have a frozen core, and on our test molecules r²SCAN's 2p shifts of Al, Si, P and S were on average 6 to 7% larger than all-electron PySCF's, by up to 0.6 eV, and some metals' were off by as large a share or more. A small shift whose initial- and final-state parts nearly cancel can be off by a larger one. A member with unlike atoms of an element gives the sort that its note names. Unless the quantity names an element, that atom can be of another element from one member to the next, as the one that binds comes first. Outside metals each face has its own zero, its vacuum level, so a change of binding energy between faces includes that of their potentials, and spectra wouldn't show it as it stands. Members can differ in their site and coverage, and their own records have the known errors."], "members": [{"member": "bare monoclinic ZrO₂(-111)", "note": "2p3/2 of S in SH, bonded to H, and to Zr of the surface; counted from free H2S's S bonded to 2 H; its sort is unchecked against measurements", "r²SCAN": -3.59, "HSE06": -3.57, "PBEsol": -3.49}, {"member": "hydroxylated monoclinic ZrO₂(-111), with 4.5 bridging OH per nm²", "note": "2p3/2 of S in SH, bonded to H, and to 2 Zr of the surface; counted from free H2S's S bonded to 2 H; its sort is unchecked against measurements", "r²SCAN": -3.73, "HSE06": -3.69, "PBEsol": -3.64}], "agreement": {"margin": 0.1, "all methods": {"on_each_member's_sign": {"agree": 2, "disagree": 0}, "on_each_pair's_order": {"agree": 1, "disagree": 0}}, "HSE06 against r²SCAN": {"on_each_member's_sign": {"agree": 2, "disagree": 0}, "on_each_pair's_order": {"agree": 1, "disagree": 0}, "mean_difference": 0.03, "mean_absolute_difference_as_percent_of_the_mean_size": 0.8, "mean_absolute_difference_in_changes_between_members_as_percent_of_their_mean_size": 14.3}, "PBEsol against r²SCAN": {"on_each_member's_sign": {"agree": 2, "disagree": 0}, "on_each_pair's_order": {"agree": 1, "disagree": 0}, "mean_difference": 0.095, "mean_absolute_difference_as_percent_of_the_mean_size": 2.6, "mean_absolute_difference_in_changes_between_members_as_percent_of_their_mean_size": 7.1}}}, {"quantity": "shift from the substrate's own line, of a surface atom that the species has changed, in eV", "methods_and_checks": ["Plane-wave PAW DFT in VASP 6.6.1, as the difference of total energies with and without a core hole, corrected on a surface for the hole's periodic images. Each functional takes the same structure, which r²SCAN+rVV10 in our DFT code relaxed, mostly from a learned potential's proposal. Each element's binding energies are tied to one measured line, so the functionals' agreement on their size shows little, and it's their changes between members that test them. The runs have a frozen core, and on our test molecules r²SCAN's 2p shifts of Al, Si, P and S were on average 6 to 7% larger than all-electron PySCF's, by up to 0.6 eV, and some metals' were off by as large a share or more. A small shift whose initial- and final-state parts nearly cancel can be off by a larger one. A member with unlike atoms of an element gives the sort that its note names. Unless the quantity names an element, that atom can be of another element from one member to the next, as the one that binds comes first. Outside metals each face has its own zero, its vacuum level, so a change of binding energy between faces includes that of their potentials, and spectra wouldn't show it as it stands. Members can differ in their site and coverage, and their own records have the known errors."], "members": [{"member": "bare monoclinic ZrO₂(-111)", "note": "3d5/2 of surface Zr bonded to 6 O, and to S of the species; its sort is unchecked against measurements", "r²SCAN": -0.18, "HSE06": -0.19, "PBEsol": -0.17}, {"member": "hydroxylated monoclinic ZrO₂(-111), with 4.5 bridging OH per nm²", "note": "3d5/2 of surface Zr bonded to 6 O, and to S of the species; its sort is unchecked against measurements", "r²SCAN": -0.02, "HSE06": -0.02, "PBEsol": -0.01}], "agreement": {"margin": 0.1, "all methods": {"on_each_member's_sign": {"agree": 1, "disagree": 0, "too_close_to_tell": 1}, "on_each_pair's_order": {"agree": 1, "disagree": 0}}, "HSE06 against r²SCAN": {"on_each_member's_sign": {"agree": 1, "disagree": 0, "too_close_to_tell": 1}, "on_each_pair's_order": {"agree": 1, "disagree": 0}, "mean_difference": -0.005, "mean_absolute_difference_as_percent_of_the_mean_size": null, "mean_absolute_difference_in_changes_between_members_as_percent_of_their_mean_size": 6.3}, "PBEsol against r²SCAN": {"on_each_member's_sign": {"agree": 1, "disagree": 0, "too_close_to_tell": 1}, "on_each_pair's_order": {"agree": 1, "disagree": 0}, "mean_difference": 0.01, "mean_absolute_difference_as_percent_of_the_mean_size": null, "mean_absolute_difference_in_changes_between_members_as_percent_of_their_mean_size": 0.0}}}]}